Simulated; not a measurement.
{"formula": "MgPd5Au6", "space_group": "Cmmm", "property": "orbital make-up of the electronic states", "method": {"name": "r²SCAN, with Löwdin's projections of the states", "program": "our DFT code", "known_error": "In our tests on 61 crystals, our DFT code and VASP agreed within 0.05 eV on a centre and 1 point on a share nine times in ten, but another choice of orbitals often changes a share by 10 to 60% of itself, and typically moves a centre by 0.1 eV, or by 0.3 for an early metal's d and 0.7 for a metal's p."}, "notes": ["Our DFT code projects the states on free atoms' orbitals, made orthogonal by Löwdin's method, and our own script averages over energy, so counts and shares are approximate.", "A shell's centre is the mean energy of the middle 80% of its filled states, over all its element's atoms, and its marks are the means around their 10% and 90% points. Its count includes its share of the bonds, so a formally empty shell has one too.", "Energies are from the Fermi level, and states are counted down to −12 eV. A shell may have gaps between its marks, so its centre is a mean and needn't be a level. Weight in a distant band can pull a mark far out, and the centre too.", "Densities of states are of both spins, and are converged to about 5%, except beside narrow peaks and in dips. Those at the Fermi level are averaged over about 0.1 eV, so beside a steep edge they take in its tail.", "The rest of the states lies in shells that aren't named, such as most elements' outer s, or in no orbital, as between the atoms. Most metals' empty p shells aren't projected on, so their neighbours' counts and shares take in part of that weight.", "These states are calculated without spin–orbit coupling, which would split Au 5d."], "values": {"filled_shells": {"Pd 4d": {"electrons_per_atom": 9.5, "centre_eV": -2.19, "lower_mark_eV": -4.9, "upper_mark_eV": -0.8}, "Au 5d": {"electrons_per_atom": 9.7, "centre_eV": -4.28, "lower_mark_eV": -5.8, "upper_mark_eV": -1.8}}, "states_at_the_fermi_level_per_eV_per_atom": 0.36, "mean_states_per_eV_per_atom_in_ranges_from_the_fermi_level": {"−1.5 to 0 eV": 1.3, "−0.3 to 0 eV": 0.38, "0 to 0.3 eV": 0.35, "0 to 1.5 eV": 0.28}, "shares_at_the_fermi_level_percent": {"Pd 4d": 47, "Au 5d": 16, "the rest": 37}, "states_at_the_fermi_level_per_eV_per_atom_of_its_element": {"Pd 4d": 0.41, "Au 5d": 0.11}}, "structure": {"cell": {"a": 4.066, "b": 12.125, "c": 7.909}, "sites": [["Mg", "2a", 0, 0, 0], ["Pd", "2d", 0, 0, 0.5], ["Pd", "4i", 0, 0.3359, 0], ["Pd", "4j", 0, 0.3341, 0.5], ["Au", "4l", 0, 0.5, 0.2508], ["Au", "8n", 0, 0.167, 0.2501]], "relaxed_in": "r²SCAN", "starting_structure": "a calculated one from the Alexandria database"}, "ground_state": {"method": "r²SCAN", "program": "our DFT code", "energy_above_hull_meV_per_atom": 3, "magnetic_order": "none"}, "notes_on_the_results": {"notes": ["Within 1.5 eV of the Fermi level the density of states, per eV and atom and averaged over about 0.1 eV, is highest (1.99) at −1.25 eV. Within 1.5 eV of the Fermi level it is lowest (0.24) at +0.90 eV."]}, "run_times": {"this_property": ["Our DFT code, r²SCAN single point with density of states (12 atoms, 405 k-points, 2,601-point k-mesh for the density of states): 52 s on 16 vCPUs (AMD EPYC)."]}}